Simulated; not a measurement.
{"formula": "ZnAs2", "space_group": "P2_1/c", "property": "the gap and the moments in a hybrid functional", "method": {"name": "a hybrid functional, starting from the crystal as relaxed in r²SCAN", "program": "dft", "settings": {"hybrid": "PBE0"}, "run_in": "PBE0", "as_run": ["The DFT code calculated the crystal as relaxed in r²SCAN, with no atom moved, in PBE0, which has 25% exact exchange at every range, with the rest of exchange and correlation from PBE."], "in_general": "Bands and any moments are made self-consistent in the hybrid from the ground state's magnetic order, with atoms held and without spin–orbit coupling. The less a crystal screens, the more exact exchange it needs. In our tests against 125 nonmagnetic solids' measured gaps, HSE06 was mostly nearer where PBE0 gave under 5 eV, which averaged 0.5 too wide. PBE0 was nearer above. Beyond 6.5 eV both fell short. The DFT code gives the levels and the moments, and our own scripts find the band edges among them."}, "notes": ["The DFT code calculated the crystal as relaxed in r²SCAN, with no atom moved, in PBE0, which has 25% exact exchange at every range, with the rest of exchange and correlation from PBE."], "values": {"band_gap_by_PBE0_in_eV": 1.52}, "structure": {"cell": {"a": 9.274, "b": 7.69, "c": 8.015, "beta": 102.48}, "sites": [["Zn", "4e", 0.0817, 0.2493, 0.3946], ["Zn", "4e", 0.3888, 0.6002, 0.2232], ["As", "4e", 0.067, 0.7442, 0.8924], ["As", "4e", 0.2377, 0.5127, 0.4329], ["As", "4e", 0.2434, 0.5082, 0.9364], ["As", "4e", 0.3852, 0.5759, 0.7194]], "relaxed_in": "r²SCAN", "starting_structure": "a measured one from the Crystallography Open Database"}, "notes_on_the_results": {"notes": ["Band gap (PBE0): 1.52 eV, direct, at Γ. r²SCAN's own gap is 0.52 eV, and direct."]}, "run_times": {"this_calculation": ["PBE0 single point (24 atoms, 30 k-points): 33 s on 32 vCPUs (AMD EPYC).", "PBE0 single point with band energies (24 atoms, 30 k-points, bands at 3 k-points): 47 s on 32 vCPUs (AMD EPYC).", "Together these used 43 vCPU-minutes."]}}